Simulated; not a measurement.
{"formula": "Sc5Mg4Cu", "space_group": "P4/mmm", "property": "plasma frequency and Fermi velocity", "method": {"name": "r²SCAN", "program": "The DFT code and BoltzTraP2 26.3.1", "known_error": "In our tests on 28 metals, its plasma frequencies missed the measured ones by 13% in the median and were mostly too high, most of all in the magnets Fe and FeSn, at 1.7 and 2.6 times the measured."}, "notes": ["BoltzTraP2 interpolated the bands from 1600 irreducible k-points. The sums over the Fermi surface are at 300 K, without spin–orbit coupling. The plasma frequency is Drude's, unscreened. All electrons are taken to have one mean free path λ, which isn't calculated. Correlations that make electrons heavier are left out.", "These are the figures of the magnetic order that is given, and can change much with that order."], "caution": "The crystal's structure or ground state is in some doubt; see the notes after the results.", "values": {"plasma_frequency_eV": 3.4, "rms_fermi_velocity_1e5_m_per_s": 3.45, "resistivity_times_mean_free_path_1e-16_ohm_m2": 16.2, "lowest_plasma_frequency_eV": 3.3, "highest_plasma_frequency_eV": 3.45, "resistivity_times_mean_free_path_along_best_axis_1e-16_ohm_m2": 16.0, "resistivity_times_mean_free_path_along_worst_axis_1e-16_ohm_m2": 16.7, "spin_polarisation_of_current_percent": -1}, "structure": {"cell": {"a": 3.406, "c": 18.941}, "sites": [["Sc", "1a", 0, 0, 0], ["Sc", "2g", 0, 0, 0.2084], ["Sc", "2g", 0, 0, 0.4201], ["Mg", "2h", 0.5, 0.5, 0.1041], ["Mg", "2h", 0.5, 0.5, 0.3122], ["Cu", "1d", 0.5, 0.5, 0.5]], "relaxed_in": "r²SCAN", "starting_structure": "a calculated one from the Alexandria database"}, "ground_state": {"method": "r²SCAN", "program": "dft", "energy_above_hull_meV_per_atom": 17, "magnetic_order": "ferromagnetic", "kind_of_order_is_decided_in_this_method": false}, "notes_on_the_results": {"notes": ["The plasma frequency is 3.45 eV in the ab plane and 3.30 along c, with a root mean square of 3.40.", "The resistivity times λ is 16.0 × 10⁻¹⁶ Ω m² in the ab plane and 16.7 along c, with a harmonic mean of 16.2.", "The mean plasma frequency is 2.39 eV for the majority spin and 2.42 eV for the minority spin, which add in squares. In these sums the two spins have 0.51 and 0.31 states per eV and atom, with root-mean-square velocities of 3.08 and 4.00 × 10⁵ m/s. With one relaxation time, the current's spin polarisation is 1%, in favour of the minority spin.", "The remaining notes are on the crystal's structure and ground state.", "The magnetic order is undecided, since the lowest states are too close to rank with confidence. DFT often gives a metal weak moments that the real one lacks, so this one's may not be real."]}, "run_times": {"this_property": ["r²SCAN single point with band energies, 10 runs (10 atoms, 400 k-points, spin-polarised): from 17 s (bands at 56 k-points) to 54 s (bands at 630 k-points) on 16 vCPUs (AMD EPYC), summing to 6.3 min.", "BoltzTraP2, band interpolation and Boltzmann transport, 5 runs (10 atoms, 20 bands): from 6 s (56 irreducible k-points) to 23 s (1,600 irreducible k-points) on 4 vCPUs (AMD EPYC), summing to 50 s.", "Together these used 1.7 vCPU-hours."]}}